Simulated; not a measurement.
{"formula": "Ge4Se3S", "space_group": "P-1", "property": "a dopant's or impurity's charge states, levels and formation energy", "of": {"defect": "Sn on S's site"}, "series": ["Guests on S's site in Ge4Se3S (P-1)", "Sn on S's site in different crystals"], "results": {"r²SCAN+rVV10": {"method": {"name": "r²SCAN+rVV10 supercell at one k-point, searched from several starting structures in PBEsol, corrected for its size, and set against HSE06's band edges, with the energies of the states that are stable or nearly so from a larger supercell of 144 atoms at four k-points", "program": "VASP 6.6.1 for the supercells and the alignment of the band edges, and our DFT code for the host's permittivities, gap in HSE06 and competing phases, with our own scripts for the search, the relaxations and the size correction", "known_error": "As it's run here, against 16 measured levels of s and p elements on a site (12 in Si or Ge), this method was 0.09 eV off on average, or 7% of the gap (34% at worst), where guessing mid-gap is 31% off. That passed our mark. It gave no value for 2 more. The tests of the method as it's run here weren't blind: the calculation, and our rules for which values count, were refined after results on those cases had been seen, though nothing was fitted to them. Formation energies were checked only for 8 interstitial 3d metals in Si, and were 0.43 eV (16%) from measured ones on average, and mostly too low.", "formation_energies": "They are VASP's, all raised by 0.05 eV, which is our DFT code's difference from it on single points at a charge of −1, each with its own elements. That is because VASP's PAW files here are lighter."}, "values": {"host_band_gap_in_HSE06_eV": 1.46, "stable_charges": [4, 2, 0, -1, -2], "further_charges_may_be_stable": true, "transition_levels": [{"charges": "+4/+2", "above_valence_band_eV": 0.13, "below_conduction_band_eV": 1.32}, {"charges": "+2/0", "above_valence_band_eV": 0.29, "below_conduction_band_eV": 1.17}, {"charges": "0/-1", "above_valence_band_eV": 0.72, "below_conduction_band_eV": 0.74}, {"charges": "-1/-2", "above_valence_band_eV": 0.82, "below_conduction_band_eV": 0.64}], "formation_energy_with_fermi_level_at_valence_band_top_eV": {"+4": 1.38, "+3": 1.54, "+2": 1.65, "+1": 2.07, "0": 2.23, "-1": 2.94, "-2": 3.76}, "formation_energy_with_fermi_level_in_mid_gap_eV": 2.22, "growth_for_these_energies": {"favours_the_defect": "most", "chemical_potentials_from_elements_at_0_K_eV": {"Sn": -0.47, "S": -0.6}, "in_equilibrium_with": ["the phases into which the crystal would decompose, in its place", "elemental Ge", "solid GeSe from Alexandria", "solid GeS₂ from the Materials Project", "solid SnSe from the Materials Project"]}, "unpaired_electrons": {"+4": 0, "+2": 0, "0": 0, "-1": 1, "-2": 0}}, "bader_charges": {"method": "Bader's partition of r²SCAN+rVV10's density in our DFT code, on VASP's structures and spins, in units of e. They are usually much smaller than formal charges.", "by_the_cell's_charge": {"+4": {"guest": 0.77, "atom_that_it_replaces": -0.86, "nearest_neighbours": [{"element": "Ge", "count": 3, "mean_charge": 0.69, "in_the_perfect_crystal": 0.74}, {"element": "Se", "count": 1, "mean_charge": -0.67, "in_the_perfect_crystal": -0.68}, {"element": "S", "count": 1, "mean_charge": -0.85, "in_the_perfect_crystal": -0.86}]}, "+2": {"guest": 0.59, "atom_that_it_replaces": -0.86, "nearest_neighbours": [{"element": "Ge", "count": 3, "mean_charge": 0.52, "in_the_perfect_crystal": 0.74}, {"element": "Se", "count": 2, "mean_charge": -0.68, "in_the_perfect_crystal": -0.68}]}, "0": {"guest": 0.24, "atom_that_it_replaces": -0.86, "nearest_neighbours": [{"element": "Ge", "count": 4, "mean_charge": 0.46, "in_the_perfect_crystal": 0.74}]}, "−1": {"guest": 0.1, "atom_that_it_replaces": -0.86, "nearest_neighbours": [{"element": "Ge", "count": 5, "mean_charge": 0.48, "in_the_perfect_crystal": 0.74}]}, "−2": {"guest": 0.03, "atom_that_it_replaces": -0.86, "nearest_neighbours": [{"element": "Ge", "count": 4, "mean_charge": 0.36, "in_the_perfect_crystal": 0.74}]}}}, "second_code": {"method": "Our DFT code repeated the stable states in r²SCAN+rVV10 as single points on VASP's structures and spins, with its own PAW files and its own energies of the elements. It then searched each for a lower electronic state, with the spin free and the atoms held. The structures, the band edges, any change in a larger supercell and any hydrogen-like estimate are taken from the first calculation, so those aren't checked.", "levels_above_valence_band": {"(+4/+2)": {"VASP_eV": 0.13, "dft_eV": 0.14, "difference_as_percent_of_the_gap": 0.5}, "(+2/0)": {"VASP_eV": 0.29, "dft_eV": 0.29, "difference_as_percent_of_the_gap": -0.1}, "(0/−1)": {"VASP_eV": 0.72, "dft_eV": 0.73, "difference_as_percent_of_the_gap": 1.0}, "(−1/−2)": {"VASP_eV": 0.82, "dft_eV": 0.83, "difference_as_percent_of_the_gap": 1.2}}, "formation_energy_from_the_elements_in_mid_gap": {"VASP_eV": 2.29, "dft_eV": 2.34, "difference_as_percent": 2.1}, "search_by_charge": {"+4": "It found no state more than 0.05 eV lower.", "+2": "It found no state more than 0.05 eV lower.", "0": "It found no state more than 0.05 eV lower.", "−1": "It found no state more than 0.05 eV lower.", "−2": "It found no state more than 0.05 eV lower."}}, "g0w0": {"method": "Our DFT code ran G₀W₀ from r²SCAN, without spin–orbit coupling, on the host's own cell, with a k-mesh of 3×3×2, and on the defect's closed shells, with the supercell's 64 sites and one k-point. A closed shell's quasiparticle gives the level with the atoms held, and our own code corrects that for the cell's size, taking its charge as a point. VASP's energy of the relaxation that follows is added where an electron leaves, and subtracted where one arrives. A level that takes several electrons at once is the mean of its steps. These levels weren't converged in the cell's size or checked against measurements, and a d or f level can depend strongly on the functional from which G₀W₀ starts.", "host's_gap_eV": 1.6, "levels": {"(+4/+2)": {"r²SCAN+rVV10's_level_as_percent_of_HSE06's_gap": 9, "G₀W₀'s_level_above_its_valence_band_eV": 0.15, "as_percent_of_its_gap": 10, "steps": [{"from_charge": 4, "to_charge": 3, "G₀W₀'s_level_with_the_atoms_held_eV": 0.53, "r²SCAN+rVV10's_relaxation_energy_eV": 0.27, "change_in_a_larger_supercell_eV": -0.03}, {"from_charge": 2, "to_charge": 3, "G₀W₀'s_level_with_the_atoms_held_eV": -0.18, "r²SCAN+rVV10's_relaxation_energy_eV": 0.13, "change_in_a_larger_supercell_eV": 0.13}]}, "(0/−1)": {"r²SCAN+rVV10's_level_as_percent_of_HSE06's_gap": 49, "G₀W₀'s_level_above_its_valence_band_eV": 0.84, "as_percent_of_its_gap": 52, "steps": [{"from_charge": 0, "to_charge": -1, "G₀W₀'s_level_with_the_atoms_held_eV": 1.15, "r²SCAN+rVV10's_relaxation_energy_eV": 0.24, "change_in_a_larger_supercell_eV": -0.07}]}, "(−1/−2)": {"r²SCAN+rVV10's_level_as_percent_of_HSE06's_gap": 56, "G₀W₀'s_level_above_its_valence_band_eV": 0.94, "as_percent_of_its_gap": 58, "steps": [{"from_charge": -2, "to_charge": -1, "G₀W₀'s_level_with_the_atoms_held_eV": 0.72, "r²SCAN+rVV10's_relaxation_energy_eV": 0.21, "change_in_a_larger_supercell_eV": 0.01}]}}}}, "HSE06": {"method": {"name": "HSE06 supercell at one k-point, with the atoms relaxed from where r²SCAN+rVV10 left them after a search in PBEsol, and corrected for its size, with r²SCAN+rVV10's changes of energy in a larger supercell of 144 atoms at four k-points", "program": "Our DFT code, after the semilocal runs in VASP 6.6.1, with our own scripts for the search, the relaxations and the size correction", "known_error": "As it's run here, against 18 measured levels of s and p elements on a site (13 in Si or Ge), this method was 0.08 eV off on average, or 9% of the gap (36% at worst), and mostly too high, where guessing mid-gap is 32% off. That passed our mark. The tests of the method as it's run here weren't blind: the calculation, and our rules for which values count, were refined after results on those cases had been seen, though nothing was fitted to them."}, "values": {"host_band_gap_eV": 1.47, "stable_charges": [4, 2, 0, -1, -2], "further_charges_may_be_stable": true, "transition_levels": [{"charges": "+4/+2", "above_valence_band_eV": 0.23, "below_conduction_band_eV": 1.24}, {"charges": "+2/0", "above_valence_band_eV": 0.35, "below_conduction_band_eV": 1.12}, {"charges": "0/-1", "above_valence_band_eV": 0.8, "below_conduction_band_eV": 0.67}, {"charges": "-1/-2", "above_valence_band_eV": 0.85, "below_conduction_band_eV": 0.62}], "capture_of_a_carrier": {"check_of_the_relaxation_energy": {"method": "r²SCAN+rVV10 in VASP, on its own structures, corrected for each cell's size", "in_the_first_supercell_at_one_k_point_eV": 0.18, "in_144_atoms_with_four_k_points_eV": 0.18}, "charge_before": -1, "captures": "hole", "zero_phonon_line_eV": 0.8, "relaxation_energy_eV": 0.2, "mean_phonon_energy_meV": 17, "huang_rhys_factor": 12.1, "classical_barrier_to_nonradiative_capture_eV": 0.43, "emission_peak_if_radiative_eV": 0.59, "emission_width_at_300_K_eV": 0.25}}}, "DD-RSH-CAM": {"method": {"name": "DD-RSH-CAM supercell at one k-point, with the atoms relaxed from where r²SCAN+rVV10 left them after a search in PBEsol, and corrected for its size, with r²SCAN+rVV10's changes of energy in a larger supercell of 144 atoms at four k-points", "program": "Our DFT code, after the semilocal runs in VASP 6.6.1, with our own scripts for the search, the relaxations and the size correction", "known_error": "As it's run here, against 16 measured levels of s and p elements on a site (13 in Si or Ge), this method was 0.10 eV off on average, or 10% of the gap (42% at worst), and mostly too high, where guessing mid-gap is 31% off. That passed our mark. It gave no value for 2 more. The tests of the method as it's run here weren't blind: the calculation, and our rules for which values count, were refined after results on those cases had been seen, though nothing was fitted to them."}, "values": {"host_band_gap_eV": 1.41, "stable_charges": [4, 2, 0, -1, -2], "further_charges_may_be_stable": true, "transition_levels": [{"charges": "+4/+2", "above_valence_band_eV": 0.21, "below_conduction_band_eV": 1.2}, {"charges": "+2/0", "above_valence_band_eV": 0.36, "below_conduction_band_eV": 1.05}, {"charges": "0/-1", "above_valence_band_eV": 0.8, "below_conduction_band_eV": 0.62}, {"charges": "-1/-2", "above_valence_band_eV": 0.86, "below_conduction_band_eV": 0.56}], "capture_of_a_carrier": {"check_of_the_relaxation_energy": {"method": "r²SCAN+rVV10 in VASP, on its own structures, corrected for each cell's size", "in_the_first_supercell_at_one_k_point_eV": 0.18, "in_144_atoms_with_four_k_points_eV": 0.18}, "charge_before": -1, "captures": "hole", "zero_phonon_line_eV": 0.8, "relaxation_energy_eV": 0.19, "mean_phonon_energy_meV": 16, "huang_rhys_factor": 11.4, "classical_barrier_to_nonradiative_capture_eV": 0.49, "emission_peak_if_radiative_eV": 0.61, "emission_width_at_300_K_eV": 0.24}}}}, "formation_energy_from_the_elements_in_mid_gap": {"about": "The guest comes from its element at 0 K, and any atom that it replaces returns to its own, so no compound limits their chemical potentials. The Fermi level is in the middle of HSE06's gap, and each method has its own lowest charge there. The elements have r²SCAN's structures and magnetic orders in each method, but for weak moments and moves worth under 0.05 eV, and any change that r²SCAN found in a larger supercell is added in each. Unless it's noted otherwise, the r²SCAN and rev-vdW-DF2 values are VASP's, shifted by our DFT code's difference from it on single points in r²SCAN. The HSE06 value comes from the same code and supercells as its levels, with no dispersion forces. The rev-vdW-DF2 value comes from single points in VASP on r²SCAN's structures and spins, at each charge within 0.5 eV of the lowest in r²SCAN. HSE06's and rev-vdW-DF2's formation energies haven't been checked against measurements. The charge in mid-gap is −1 in r²SCAN+rVV10, 0 in HSE06, 0 in rev-vdW-DF2.", "r²SCAN+rVV10": {"program": "VASP, shifted towards our DFT code", "charge": -1, "energy_eV": 2.34}, "HSE06": {"program": "our DFT code", "charge": 0, "energy_eV": 2.34, "by_charge_with_fermi_level_at_valence_band_top_eV": {"+4": 1.2, "+2": 1.65, "0": 2.34, "−1": 3.14, "−2": 3.99}}, "rev-vdW-DF2": {"program": "VASP, shifted towards our DFT code", "charge": 0, "energy_eV": 2.2}, "agreement": {"on_the_sign": "they agree", "spread_eV": 0.14, "spread_as_percent_of_the_mean_size": 6}}, "explaining_quantities": {"about": "These are for the first supercell, and the charges that came out stable, except those whose energy is only an estimate. Each functional relaxes from the last one's structure, and stops once it's predicted to gain under 8 meV more (16 in r²SCAN, after its first step), so distances may be a few hundredths of an Å off its own minimum, or still the last one's. One k-point can split bonds that should be equal, by as much as 6% for a soft centre in a narrow gap, and so a splitting of that size doesn't show a real distortion. A guest's move off its site may be false too. Orbitals are Kohn–Sham ones at the supercell's one k-point, which misses the band edges, and count from that functional's own valence-band top with no correction for the cell's charge, so they aren't transition levels. The nearest atoms needn't all be bonded.", "host_band_edges_on_r²SCAN+rVV10's_structure_with_the_mean_potentials_aligned": {"r²SCAN+rVV10": {"valence_band_top_eV": 0.0, "conduction_band_bottom_eV": 1.1}, "HSE06": {"valence_band_top_eV": -0.16, "conduction_band_bottom_eV": 1.3}}, "host_static_permittivity_in_r²SCAN_principal_values": [17.0, 17.6, 21.9], "r²SCAN+rVV10": {"moments_and_shares": "within VASP's atomic spheres", "nearest_atoms_of_the_replaced_atom_Å": {"Ge": [2.44, 2.44, 2.45]}, "by_charge": {"+4": {"nearest_atoms_Å": {"Ge": [2.71, 2.83, 2.92], "Se": [2.81], "S": [2.91]}, "guest_off_its_site_Å": 1.74, "largest_move_of_a_host_atom_Å": 0.86, "the_cell's_moment_μB": 0, "highest_filled_orbital": {"eV": -0.19, "percent_on_the_guest": 2}, "lowest_empty_orbital": {"eV": 0.75, "percent_on_the_guest": 14}}, "+2": {"nearest_atoms_Å": {"Ge": [2.67, 2.79, 3.23], "Se": [2.78, 2.82]}, "guest_off_its_site_Å": 0.64, "largest_move_of_a_host_atom_Å": 1.2, "the_cell's_moment_μB": 0, "highest_filled_orbital": {"eV": 0.05, "percent_on_the_guest": 11}, "lowest_empty_orbital": {"eV": 1.08, "percent_on_the_guest": 18}}, "0": {"nearest_atoms_Å": {"Ge": [2.68, 2.68, 2.73, 3.26, 3.27]}, "guest_off_its_site_Å": 0.15, "largest_move_of_a_host_atom_Å": 0.45, "the_cell's_moment_μB": 0, "highest_filled_orbital": {"eV": 0.11, "percent_on_the_guest": 14}, "lowest_empty_orbital": {"eV": 0.76, "percent_on_the_guest": 25}}, "-1": {"nearest_atoms_Å": {"Ge": [2.68, 2.68, 2.72, 3.16, 3.18, 3.27]}, "guest_off_its_site_Å": 0.22, "largest_move_of_a_host_atom_Å": 0.27, "the_cell's_moment_μB": 1, "moment_on_the_guest_μB": 0.18, "highest_filled_orbital": {"eV": 0.41, "percent_on_the_guest": 21}, "lowest_empty_orbital": {"eV": 0.77, "percent_on_the_guest": 23}}, "-2": {"nearest_atoms_Å": {"Ge": [2.67, 2.67, 2.71, 2.73, 3.32]}, "guest_off_its_site_Å": 0.17, "largest_move_of_a_host_atom_Å": 0.56, "the_cell's_moment_μB": 0, "highest_filled_orbital": {"eV": 0.29, "percent_on_the_guest": 16}, "lowest_empty_orbital": {"eV": 1.24, "percent_on_the_guest": 1}}}}, "HSE06": {"moments_and_shares": "Hirshfeld's and Voronoi's, in our DFT code", "nearest_atoms_of_the_replaced_atom_Å": {"Ge": [2.43, 2.43, 2.43]}, "by_charge": {"+4": {"nearest_atoms_Å": {"Ge": [2.7, 2.84, 2.96], "Se": [2.8], "S": [2.92]}, "guest_off_its_site_Å": 1.79, "largest_move_of_a_host_atom_Å": 0.87, "the_cell's_moment_μB": 0, "highest_filled_orbital": {"eV": -0.18, "percent_on_the_guest": 2}, "lowest_empty_orbital": {"eV": 1.15, "percent_on_the_guest": 12}}, "+2": {"nearest_atoms_Å": {"Ge": [2.68, 2.81, 3.23], "Se": [2.76, 2.78]}, "guest_off_its_site_Å": 0.65, "largest_move_of_a_host_atom_Å": 1.21, "the_cell's_moment_μB": 0, "highest_filled_orbital": {"eV": 0.1, "percent_on_the_guest": 11}, "lowest_empty_orbital": {"eV": 1.46, "percent_on_the_guest": 12}}, "0": {"nearest_atoms_Å": {"Ge": [2.69, 2.69, 2.72, 3.3, 3.31]}, "guest_off_its_site_Å": 0.12, "largest_move_of_a_host_atom_Å": 0.44, "the_cell's_moment_μB": 0, "highest_filled_orbital": {"eV": 0.15, "percent_on_the_guest": 13}, "lowest_empty_orbital": {"eV": 1.12, "percent_on_the_guest": 24}}, "-1": {"nearest_atoms_Å": {"Ge": [2.69, 2.69, 2.71, 3.19, 3.21, 3.28]}, "guest_off_its_site_Å": 0.21, "largest_move_of_a_host_atom_Å": 0.27, "the_cell's_moment_μB": 1, "moment_on_the_guest_μB": 0.27, "highest_filled_orbital": {"eV": 0.51, "percent_on_the_guest": 20}, "lowest_empty_orbital": {"eV": 1.11, "percent_on_the_guest": 21}}, "-2": {"nearest_atoms_Å": {"Ge": [2.67, 2.67, 2.69, 2.76]}, "guest_off_its_site_Å": 0.15, "largest_move_of_a_host_atom_Å": 0.57, "the_cell's_moment_μB": 0, "highest_filled_orbital": {"eV": 0.31, "percent_on_the_guest": 14}, "lowest_empty_orbital": {"eV": 1.62, "percent_on_the_guest": 1}}}}, "DD-RSH-CAM": {"moments_and_shares": "Hirshfeld's and Voronoi's, in our DFT code", "nearest_atoms_of_the_replaced_atom_Å": {"Ge": [2.43, 2.44, 2.44]}, "by_charge": {"+4": {"nearest_atoms_Å": {"Ge": [2.7, 2.86, 2.95], "Se": [2.8], "S": [2.91]}, "guest_off_its_site_Å": 1.77, "largest_move_of_a_host_atom_Å": 0.88, "the_cell's_moment_μB": 0, "highest_filled_orbital": {"eV": -0.17, "percent_on_the_guest": 2}, "lowest_empty_orbital": {"eV": 1.12, "percent_on_the_guest": 11}}, "+2": {"nearest_atoms_Å": {"Ge": [2.69, 2.82, 3.22], "Se": [2.78, 2.8]}, "guest_off_its_site_Å": 0.65, "largest_move_of_a_host_atom_Å": 1.22, "the_cell's_moment_μB": 0, "highest_filled_orbital": {"eV": 0.11, "percent_on_the_guest": 11}, "lowest_empty_orbital": {"eV": 1.42, "percent_on_the_guest": 12}}, "0": {"nearest_atoms_Å": {"Ge": [2.7, 2.7, 2.74, 3.28, 3.28]}, "guest_off_its_site_Å": 0.14, "largest_move_of_a_host_atom_Å": 0.46, "the_cell's_moment_μB": 0, "highest_filled_orbital": {"eV": 0.16, "percent_on_the_guest": 13}, "lowest_empty_orbital": {"eV": 1.12, "percent_on_the_guest": 23}}, "-1": {"nearest_atoms_Å": {"Ge": [2.7, 2.71, 2.73, 3.18, 3.2, 3.27]}, "guest_off_its_site_Å": 0.22, "largest_move_of_a_host_atom_Å": 0.28, "the_cell's_moment_μB": 1, "moment_on_the_guest_μB": 0.25, "highest_filled_orbital": {"eV": 0.5, "percent_on_the_guest": 19}, "lowest_empty_orbital": {"eV": 1.09, "percent_on_the_guest": 20}}, "-2": {"nearest_atoms_Å": {"Ge": [2.69, 2.69, 2.71, 2.78, 3.35]}, "guest_off_its_site_Å": 0.14, "largest_move_of_a_host_atom_Å": 0.55, "the_cell's_moment_μB": 0, "highest_filled_orbital": {"eV": 0.31, "percent_on_the_guest": 14}, "lowest_empty_orbital": {"eV": 1.57, "percent_on_the_guest": 1}}}}}, "structure": {"host": {"relaxed_in": "r²SCAN+rVV10", "relaxed_by": "our DFT code", "cell": {"a": 5.879, "b": 5.879, "c": 11.485, "alpha": 101.76, "beta": 102.22, "gamma": 100.71}, "sites": [["Ge", "2i", 0.1277, 0.246, 0.1248], ["Ge", "2i", 0.2418, 0.616, 0.6208], ["Ge", "2i", 0.2437, 0.8702, 0.3798], ["Ge", "2i", 0.3627, 0.2547, 0.8678], ["Se", "2i", 0.2075, 0.697, 0.1512], ["Se", "2i", 0.2975, 0.8064, 0.8498], ["Se", "2i", 0.3033, 0.2989, 0.3545], ["S", "2i", 0.1889, 0.2112, 0.6502]], "starting_structure": "an ordered model of a disordered alloy, made by putting other elements into a structure from the Materials Project or the Crystallography Open Database and relaxing it with the learned potential PET-OMat"}, "defect_in_r²SCAN+rVV10": {"supercell_vectors_Å": [[-11.759, 0.017, -0.021], [3.539, -2.952, -10.849], [-3.71, -11.548, 0.007]], "the_16_nearest_atoms_from_the_guest_by_charge_Å": {"+4": [["Ge", -1.53, 1.24, -1.86], ["Se", 2.01, 0.59, -1.87], ["Ge", 0.63, 2.47, 1.23], ["S", -0.19, -2.23, -1.85], ["Ge", -2.42, -1.15, 1.15], ["Ge", 2.26, -1.98, -1.64], ["Se", -2.7, 2.13, 1.36], ["Se", 3.1, 2.33, 1.36], ["Se", -1.72, -3.55, 1.38], ["Se", -2.08, -0.7, 3.6], ["Se", 0.23, 2.13, 3.64], ["S", -1.42, 3.54, -1.94], ["Ge", 1.01, 3.86, -1.58], ["Se", -0.94, 0.62, -4.14], ["Se", -3.89, 0.68, -1.87], ["Ge", -3.77, -1.88, -1.55]], "+2": [["Ge", -1.82, -0.73, -1.81], ["Se", -2.21, 0.23, 1.68], ["Ge", 0.44, 2.7, -0.55], ["Se", 0.89, -2.31, 1.35], ["Ge", 1.34, -0.27, 2.93], ["Se", -2.03, -2.94, -0.63], ["Se", -0.06, 3.22, 1.87], ["Ge", -1.53, -2.93, 1.91], ["Ge", 1.6, -3.34, -1.27], ["Ge", 1.85, -0.98, -3.38], ["Ge", 3.93, -0.17, -0.71], ["Se", 3.61, 0.21, 1.86], ["S", -0.55, -1.48, -3.76], ["Se", 2.89, 3.04, -0.37], ["Ge", -1.68, 2.01, -3.34], ["Ge", -2.53, 2.73, 2.05]], "0": [["Ge", 0.0, 2.6, -0.62], ["Ge", -2.51, -0.56, -0.76], ["Ge", 0.59, -0.44, 2.63], ["Ge", 3.24, -0.28, -0.19], ["Ge", 0.9, -3.13, -0.21], ["Se", -2.92, 0.02, 1.79], ["Se", -0.57, 2.92, 1.91], ["Ge", 1.34, -1.18, -3.14], ["Se", 0.58, -2.95, 2.28], ["Se", 3.04, 0.05, 2.29], ["Se", 2.46, 2.93, -0.12], ["Se", 1.27, 1.38, -3.37], ["Se", -2.42, -3.01, -0.14], ["S", -1.06, -1.55, -3.41], ["Ge", -2.11, 1.84, -3.01], ["Se", 3.41, -2.8, -0.08]], "-1": [["Ge", -0.09, 2.64, -0.42], ["Ge", -2.61, -0.42, -0.46], ["Ge", 0.42, -0.31, 2.67], ["Ge", 0.79, -3.06, -0.09], ["Ge", 3.17, -0.2, -0.1], ["Ge", 1.22, -1.05, -2.85], ["Se", -3.05, 0.08, 2.06], ["Se", -0.61, 3.01, 2.1], ["Se", 1.2, 1.49, -3.21], ["S", -1.15, -1.46, -3.24], ["Se", 0.46, -2.85, 2.41], ["Se", 2.92, 0.11, 2.4], ["Se", 2.39, 3.0, 0.05], ["Se", -2.53, -2.91, 0.04], ["Ge", -2.18, 1.92, -2.83], ["Se", 3.3, -2.72, 0.06]], "-2": [["Ge", -0.04, 2.65, -0.28], ["Ge", -2.62, -0.43, -0.27], ["Ge", 0.46, -0.33, 2.65], ["Ge", 1.17, -0.93, -2.28], ["Ge", 0.91, -3.2, -0.07], ["Ge", 3.34, -0.27, -0.1], ["S", -1.12, -1.49, -3.11], ["Se", 1.29, 1.52, -3.1], ["Se", -3.01, 0.0, 2.23], ["Se", -0.48, 2.98, 2.23], ["Se", 0.55, -2.89, 2.43], ["Se", 2.97, 0.04, 2.4], ["Se", -2.45, -2.95, 0.12], ["Se", 2.48, 2.93, 0.11], ["Ge", -2.04, 1.8, -2.8], ["Se", 3.41, -2.81, 0.13]]}}}, "notes": {"on all the methods": ["Charges from +4 to −2 were calculated, in a supercell of 64 atoms whose images lie 11.8 Å apart. There, at one mean-value k-point, away from Γ, VASP relaxed 124 defect structures with PBEsol, and then, with r²SCAN+rVV10, the best at each charge that the defect held. A relaxation stops, often at its first step in the second functional, once it is predicted to gain under 4 meV more in the first or 8 meV in the second (16 after its first step), and that gain is counted. One that runs out of steps may have up to 50 meV left. The size correction (after Kumagai and Oba) uses a static permittivity of 17 to 22 by axis. Of the structures in PBEsol, 60 began from random distortions, at charges of +4, +3, +2, +1, 0, −1 and −2. Where PBEsol left other forms near the best there, the lowest few were relaxed in r²SCAN+rVV10 too. Last, 14 in PBEsol began from the best structure of a nearby charge. That stage found no clearly lower state that is counted.", "No charge more positive than +4 was calculated, though it may reach one, so a level may be missing, and the formation energy too high.", "Only the nearest neighbours are listed, so longer bonds may be left out.", "Every value leaves out spin–orbit coupling, which in r²SCAN+rVV10 hardly changes the host's gap.", "The host was relaxed with its symmetry kept. On a coarser k-mesh that both codes took, VASP's gap with the supercell's PAW files differs from our DFT code's in HSE06 by −0.006 eV (−0.4%), and in DD-RSH-CAM by +0.026 eV (+1.8%).", "DD-RSH-CAM's share of exact exchange comes from the electronic permittivity in r²SCAN, and wasn't made self-consistent. Fitted to the screening in the random-phase approximation on r²SCAN's bands, its inverse range is 1.24 Å⁻¹.", "The search can still miss a lower structure. In 91 settled defects of a random sample, twelve further random starting structures at each charge that they held lowered the least energy at some Fermi level by over 0.1 eV in 11, in r²SCAN's first supercell. The median of those falls was 0.4 eV (17% of the gap), and the largest 1.9 eV. Counting unstable charges too, 27 of 424 states fell by over 0.1 eV. This record's values include no such further random structures.", "To scale any error here, 0.1 eV is 6.9% of this crystal's gap in HSE06. The tests and other runs of ours that the methods' notes cite mostly used earlier builds of the programs."], "on r²SCAN+rVV10": ["Aligned by the mean electrostatic potential, HSE06's valence-band top lies 0.16 eV below r²SCAN+rVV10's, and its conduction-band bottom 0.19 eV above r²SCAN+rVV10's, whose gap is 1.10 eV with the supercell's settings. Unless it is said below, a deep level stays put while those edges move, so its depth changes by that edge's shift.", "With r²SCAN+rVV10, VASP also relaxed the states that are stable or nearly so in a larger supercell, of 144 atoms whose images lie 15.6 Å apart, and corrected them likewise. That changed their energies by +0.02 eV at +4, −0.01 eV at +3, +0.12 eV at +2, +0.02 eV at +1, +0.10 eV at 0, +0.03 eV at −1 and +0.04 eV at −2. In that cell they and the perfect crystal were last relaxed with four k-points in place of one, which by itself changed their energies by up to 0.05 eV, except that a state with a trapped or a widely spread carrier kept one, and takes that change from a state without it. The results include those changes, while the structures and the relaxation that follows a capture are the first cell's. Any other charge takes the change of the nearest one that was repeated. Counting from the valence-band top, the first cell alone gave (+4/+2) at 0.08 eV; (+2/0) at 0.30 eV; (0/−1) at 0.78 eV; (−1/−2) at 0.81 eV.", "The level (+4/+2) takes more than one electron at once, but there the charge +3 lies 0.03 eV higher, so near that a negative U isn't shown. The level (+2/0) takes more than one electron at once (negative U), and there the charge +1 lies 0.13 eV higher.", "At a charge of −2, it has 4 Ge at 2.67 to 2.73 Å, where S had 3 Ge at 2.44 Å. At a charge of −1, with one unpaired electron, it has 5 Ge at 2.68 to 3.18 Å, where S had 3 Ge at 2.44 Å. At a charge of 0, it has 4 Ge at 2.68 to 3.26 Å, where S had 3 Ge at 2.44 Å. At a charge of +2, it has 3 Ge at 2.67 to 3.23 Å and 2 Se at 2.78 to 2.82 Å, where S had 3 Ge at 2.44 Å, and lies 0.6 Å off the site, and 2 Ge atoms have moved 1.1 to 1.2 Å off their sites. At a charge of +4, it has 3 Ge at 2.71 to 2.92 Å, 1 Se at 2.81 Å and 1 S at 2.91 Å, where S had 3 Ge at 2.44 Å (of which 1 Ge is now 4.97 Å away), and lies 1.7 Å off the site, and 3 Ge atoms have moved 0.8 to 0.9 Å away from the defect's site.", "These energies put the crystal 31 meV per atom above its competing phases of other formulas, so it is taken as level with them, which narrows the chemical potentials' range or fixes them.", "At a charge of 0 the defect can capture an electron from the conduction-band bottom, which frees 0.74 eV. The atoms then move, by 4.1 amu^½ Å in mass-weighted distance, and give 0.24 eV to phonons, so the emission peaks at 0.50 eV. Of that relaxation, 0.05 eV is the correction for the cell's size, mostly for the ions' polarisation beyond it. The motion and its forces are only those within the cell. By the forces that set off that motion, the phonons' mean energy is 16 meV, and so the Huang–Rhys factor is 15. That makes the band 0.15 eV wide at half its height in the cold, and 0.27 eV at 300 K. The two states' parabolas cross 0.25 eV up, which is the classical barrier to capture without light. Any error in HSE06's gap passes into these energies. Stiff modes rule the phonons' mean energy, so the Huang–Rhys factor is a lower bound. In our tests of an earlier version of this method in GaN, emission peaks were 0.15 to 0.9 eV too low, or 4 to 26% of its gap.", "That near the valence-band top, and at so high a charge, (+4/+2) and (+2/0) may not lie in the gap at all, given the error of the correction for the cell's size. No sure result came of the search for a distortion that traps a hole at a charge of −2, so a lower state at a charge of −1 may have been missed.", "The level (+4/+2) lies inside r²SCAN's own valence band, and would leave the gap if it moved with that edge to HSE06's. The charge −1 is stable by only 0.05 eV, which is within this method's error, so it may not be stable at all.", "The chemical potentials rest on energies at 0 K in r²SCAN+rVV10, by our DFT code, of the elements, the host and any competing phases, each relaxed within its symmetry and searched for lower magnetic states in small cells. Those phases were picked from lists of known and predicted crystals by earlier calculations and learned potentials' estimates, so one may have been missed. Unmeasured cells that seem to be only the host with a little of the guest weren't counted."], "on HSE06": ["Our DFT code then relaxed the perfect cell and eight of the defect's structures in HSE06, on the same lattice but without dispersion forces. The perfect cell's atoms moved by up to 0.02 Å, which gained 0.02 eV, and the defect's structures were given the same moves beforehand. The valence-band top and the gap of 1.47 eV are HSE06's by our DFT code for the crystal's own cell, whose atoms were relaxed likewise, but on a k-mesh and with its symmetry kept. That widened the gap by 0.01 eV.", "At each structure's end our DFT code searched for a lower electronic state, with the net spin free. The atoms were held in that search, so it can miss a state that is lower only once they have moved. For the states that count it found none more than 0.03 eV lower.", "With r²SCAN+rVV10, VASP also relaxed the states that are stable or nearly so in a larger supercell, of 144 atoms whose images lie 15.6 Å apart, and corrected them likewise. That changed their energies by +0.02 eV at +4, −0.01 eV at +3, +0.12 eV at +2, +0.02 eV at +1, +0.10 eV at 0, +0.03 eV at −1 and +0.04 eV at −2. In that cell they and the perfect crystal were last relaxed with four k-points in place of one, which by itself changed their energies by up to 0.05 eV, except that a state with a trapped or a widely spread carrier kept one, and takes that change from a state without it. HSE06 wasn't run in that cell, and its energies at those charges are given the same changes. Any other charge takes the change of the nearest one that was repeated.", "As the Fermi level rises through the gap, the defect's charge goes from +4 to +2, then 0, then −1, then −2. (+4/+2) lies 0.23 eV above the valence-band top and 1.24 eV below the conduction-band bottom. It takes more than one electron at once, but there the charge +3 lies 0.03 eV higher, so near that a negative U isn't shown. (+2/0) lies 0.35 eV above the valence-band top and 1.12 eV below the conduction-band bottom. It takes more than one electron at once, but there the charge +1 lies 0.01 eV higher, so near that a negative U isn't shown. (0/−1) lies 0.80 eV above the valence-band top and 0.67 eV below the conduction-band bottom. (−1/−2) lies 0.85 eV above the valence-band top and 0.62 eV below the conduction-band bottom.", "Counting from the valence-band top, the study from r²SCAN+rVV10's energies, in HSE06's gap of 1.46 eV on r²SCAN's structure, has (+4/+2) at 0.13 eV; (+2/0) at 0.29 eV; (0/−1) at 0.72 eV; (−1/−2) at 0.82 eV.", "At a charge of −2, it has 4 Ge at 2.67 to 2.76 Å, where S had 3 Ge at 2.43 Å. At a charge of −1, with one unpaired electron and 39% of the atoms' spin on one Sn and one Ge, it has 5 Ge at 2.69 to 3.21 Å, where S had 3 Ge at 2.43 Å. At a charge of 0, it has 3 Ge at 2.69 to 2.72 Å, where S had 3 Ge at 2.43 Å. At a charge of +2, it has 3 Ge at 2.68 to 3.23 Å and 2 Se at 2.77 Å, where S had 3 Ge at 2.43 Å, and lies 0.7 Å off the site, and 2 Ge atoms have moved 1.1 to 1.2 Å off their sites. At a charge of +4, it has 3 Ge at 2.70 to 2.96 Å, 1 Se at 2.80 Å and 1 S at 2.92 Å, where S had 3 Ge at 2.43 Å (of which 1 Ge is now 5.02 Å away), and lies 1.8 Å off the site, and 3 Ge atoms have moved 0.8 to 0.9 Å away from the defect's site.", "The defect's own relaxation in HSE06 gained 0.03 eV at +4, 0.04 eV at +3, 0.03 eV at +2, 0.03 eV at +1, 0.02 eV at 0, 0.02 eV at −1 and 0.03 eV at −2.", "At a charge of −1 the defect can capture a hole from the valence-band top, which frees 0.80 eV. The atoms then move, by 4.1 amu^½ Å in mass-weighted distance, and give 0.20 eV to phonons, so the emission peaks at 0.59 eV. Of that relaxation, 0.04 eV is the correction for the cell's size, mostly for the ions' polarisation beyond it. The motion and its forces are only those within the cell. By the forces that set off that motion, the phonons' mean energy is 17 meV, and so the Huang–Rhys factor is 12. That makes the band 0.14 eV wide at half its height in the cold, and 0.25 eV at 300 K. The two states' parabolas cross 0.43 eV up, which is the classical barrier to capture without light. Any error in HSE06's gap passes into these energies. Stiff modes rule the phonons' mean energy, so the Huang–Rhys factor is a lower bound. This hybrid's light, as it's calculated here, wasn't checked against measurement.", "That near the valence-band top, and at so high a charge, (+4/+2) may not lie in the gap at all, given the error of the correction for the cell's size. No sure result came of the search for a distortion that traps a hole at a charge of −2, so a lower state at a charge of −1 may have been missed.", "The charge −1 is stable by only 0.02 eV, which is within this method's error, so it may not be stable at all."], "on DD-RSH-CAM": ["Our DFT code then relaxed the perfect cell and eight of the defect's structures in DD-RSH-CAM, on the same lattice but without dispersion forces. The perfect cell's atoms moved by up to 0.02 Å, which gained 0.01 eV, and the defect's structures were given the same moves beforehand. The valence-band top and the gap of 1.41 eV are DD-RSH-CAM's by our DFT code for the crystal's own cell, whose atoms were relaxed likewise, but on a k-mesh and with its symmetry kept. That hardly changed the gap. DD-RSH-CAM's share of exact exchange falls from 100% at short range to 8% at long range, which is the inverse of the crystal's electronic permittivity, and is half way between at 0.4 Å.", "At each structure's end our DFT code searched for a lower electronic state, with the net spin free. The atoms were held in that search, so it can miss a state that is lower only once they have moved. For the states that count it found none more than 0.03 eV lower.", "With r²SCAN+rVV10, VASP also relaxed the states that are stable or nearly so in a larger supercell, of 144 atoms whose images lie 15.6 Å apart, and corrected them likewise. That changed their energies by +0.02 eV at +4, −0.01 eV at +3, +0.12 eV at +2, +0.02 eV at +1, +0.10 eV at 0, +0.03 eV at −1 and +0.04 eV at −2. In that cell they and the perfect crystal were last relaxed with four k-points in place of one, which by itself changed their energies by up to 0.05 eV, except that a state with a trapped or a widely spread carrier kept one, and takes that change from a state without it. DD-RSH-CAM wasn't run in that cell, and its energies at those charges are given the same changes. Any other charge takes the change of the nearest one that was repeated.", "As the Fermi level rises through the gap, the defect's charge goes from +4 to +2, then 0, then −1, then −2. (+4/+2) lies 0.21 eV above the valence-band top and 1.20 eV below the conduction-band bottom. It takes more than one electron at once, but there the charge +3 lies 0.04 eV higher, so near that a negative U isn't shown. (+2/0) lies 0.36 eV above the valence-band top and 1.05 eV below the conduction-band bottom. It takes more than one electron at once, but there the charge +1 lies 0.00 eV higher, so near that a negative U isn't shown. (0/−1) lies 0.80 eV above the valence-band top and 0.62 eV below the conduction-band bottom. (−1/−2) lies 0.86 eV above the valence-band top and 0.56 eV below the conduction-band bottom.", "Counting from the valence-band top, the study from r²SCAN+rVV10's energies, in HSE06's gap of 1.5 eV, has (+4/+2) at 0.13 eV; (+2/0) at 0.29 eV; (0/−1) at 0.72 eV; (−1/−2) at 0.82 eV. That puts (+4/+2) 1.32 eV, (+2/0) 1.17 eV, (0/−1) 0.74 eV and (−1/−2) 0.64 eV below HSE06's conduction-band bottom.", "At a charge of −2, it has 4 Ge at 2.69 to 2.78 Å, where S had 3 Ge at 2.43 Å. At a charge of −1, with one unpaired electron and 36% of the atoms' spin on one Sn and one Ge, it has 6 Ge at 2.70 to 3.27 Å, where S had 4 Ge at 2.43 to 3.45 Å. At a charge of 0, it has 5 Ge at 2.70 to 3.28 Å, where S had 3 Ge at 2.43 Å. At a charge of +2, it has 3 Ge at 2.69 to 3.22 Å and 2 Se at 2.79 Å, where S had 3 Ge at 2.43 Å, and lies 0.6 Å off the site, and 2 Ge atoms have moved 1.1 to 1.2 Å off their sites. At a charge of +4, it has 3 Ge at 2.70 to 2.95 Å, 1 Se at 2.80 Å and 1 S at 2.91 Å, where S had 3 Ge at 2.43 Å (of which 1 Ge is now 5.01 Å away), and lies 1.8 Å off the site, and 3 Ge atoms have moved 0.8 to 0.9 Å away from the defect's site.", "The defect's own relaxation in DD-RSH-CAM gained 0.02 eV at +4, 0.03 eV at +3, 0.03 eV at +2, 0.02 eV at +1, 0.02 eV at 0, 0.02 eV at −1 and 0.03 eV at −2.", "At a charge of −1 the defect can capture a hole from the valence-band top, which frees 0.80 eV. The atoms then move, by 4.0 amu^½ Å in mass-weighted distance, and give 0.19 eV to phonons, so the emission peaks at 0.61 eV. Of that relaxation, 0.04 eV is the correction for the cell's size, mostly for the ions' polarisation beyond it. The motion and its forces are only those within the cell. By the forces that set off that motion, the phonons' mean energy is 16 meV, and so the Huang–Rhys factor is 11. That makes the band 0.13 eV wide at half its height in the cold, and 0.24 eV at 300 K. The two states' parabolas cross 0.49 eV up, which is the classical barrier to capture without light. Any error in DD-RSH-CAM's gap passes into these energies. Stiff modes rule the phonons' mean energy, so the Huang–Rhys factor is a lower bound. This hybrid's light, as it's calculated here, wasn't checked against measurement.", "That near the valence-band top, and at so high a charge, (+4/+2) may not lie in the gap at all, given the error of the correction for the cell's size. No sure result came of the search for a distortion that traps a hole at a charge of −2, so a lower state at a charge of −1 may have been missed.", "The charge −1 is stable by only 0.03 eV, which is within this method's error, so it may not be stable at all."]}, "run_times": ["HSE06 single point, with a search for lower states, in our DFT code, 2 runs (64 atoms): 150 to 206 s each on 8 vCPUs (AMD EPYC, Intel Xeon).", "HSE06 relaxation, with a search for lower states, in our DFT code, 9 runs (64 atoms): 131 to 1,761 s each on 8 vCPUs (AMD EPYC, Intel Xeon).", "HSE06 band edges of the host in our DFT code (16 atoms): 18 s on 16 vCPUs (AMD EPYC).", "HSE06 relaxation of the host's own cell in our DFT code (16 atoms): 236 s on 8 vCPUs (Intel Xeon).", "HSE06 band edges of the host in our DFT code (16 atoms): 35 s on 8 vCPUs (AMD EPYC).", "DD-RSH-CAM single point, with a search for lower states, in our DFT code, 2 runs (64 atoms): 162 to 311 s each on 8 vCPUs (AMD EPYC).", "DD-RSH-CAM relaxation, with a search for lower states, in our DFT code, 9 runs (64 atoms): 286 to 1,895 s each on 8 vCPUs (AMD EPYC, Intel Xeon).", "DD-RSH-CAM band edges of the host in our DFT code (16 atoms): 32 s on 16 vCPUs (AMD EPYC).", "DD-RSH-CAM relaxation of the host's own cell in our DFT code (16 atoms): 495 s on 8 vCPUs (Intel Xeon).", "DD-RSH-CAM band edges of the host in our DFT code (16 atoms): 177 s on 8 vCPUs (Intel Xeon).", "HSE06 single point of a reference in our DFT code, 2 runs (2 to 32 atoms): 12 to 44 s each on 8 vCPUs (AMD EPYC).", "r²SCAN+rVV10 single point, with a search for lower states, in our DFT code, 6 runs (64 atoms): 103 to 227 s each on 8 vCPUs (AMD EPYC, Intel Xeon).", "r²SCAN+rVV10 single point of a reference in our DFT code, 2 runs (2 to 32 atoms): 5 to 9 s each on 8 vCPUs (Intel Xeon).", "G₀W₀ of the host in our DFT code (16 atoms): 109 s on 16 vCPUs (Intel Xeon).", "G₀W₀ of a doped supercell in our DFT code, 4 runs (64 atoms): 92 to 103 s each on 16 vCPUs (AMD EPYC, Intel Xeon)."]}